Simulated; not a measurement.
{"formula": "BaInAmO4", "space_group": "P2_1/c", "property": "electric field gradients and quadrupole couplings", "method": {"name": "r²SCAN", "program": "dft", "known_error": "In our tests on 74 crystals, none a known magnet or with a U, 83 quadrupole couplings lay typically 10% from the measured ones, but small ones can be far off, and in four salts with nearly degenerate d orbitals Fe's Mössbauer splittings were mostly 1.6 to 3 times too large."}, "notes": ["The gradients are for atoms at rest. Vzz is the tensor's principal value of largest size. A coupling is the size of eQVzz/h, for the isotope's tabulated quadrupole moment Q (Stone, IAEA, INDC(NDS)-0833, 2021). A site's number counts its element's sites in the structure's order.", "Spin–orbit coupling is left out, which can move the gradients at and beside In and Am. In our tests it moved some heavy elements' by next to nothing, and Bi's in Bi₂Se₃ by over half.", "The gradients are those of the magnetic state, whose order, uneven filling of the orbitals or slight distortion can give a site a gradient or an asymmetry that the structure's symmetry forbids. Where it makes a site's atoms differ, the largest is given. An NQR line leaves out the hyperfine field of that order, which would split it.", "The remaining notes are on the crystal's structure and ground state.", "Nearly all the compounds of Am from which the hull is built are copies of like elements' compounds, so a missing competing phase is likelier than usual.", "A partly filled 5f shell has several states in r²SCAN, and a calculation can end in one that is up to 0.1 eV per atom above the lowest, with another gap and another ranking of the magnetic orders. In our tests against measurement, r²SCAN bound trivalent americium too weakly, by about 0.8 eV for each Am atom, and tetravalent by 0.4. So it can make americium divalent where it really isn't.", "The ground state's moments on americium are the spins alone, without the orbital moments that spin–orbit coupling brings. In trivalent americium, the usual kind, the orbital moment cancels the spin, so americium may really have no moment.", "r²SCAN puts the filled 5f levels of americium too high and the empty ones too low, so the real gap may be much wider than r²SCAN's, as it was by 1.5 to 2 eV in our tests of three dioxides.", "r²SCAN can choose the wrong magnetic order, or give one to a crystal that really has none."], "caution": "Some of these results are doubtful; see the notes after them.", "structure": {"cell": {"a": 9.07, "b": 6.042, "c": 8.332, "beta": 103.72}, "sites": [["Ba", "4e", 0.1497, 0.2484, 0.033], ["In", "4e", 0.1692, 0.7441, 0.2933], ["Am", "4e", 0.4552, 0.7429, 0.6052], ["O", "4e", 0.0143, 0.0138, 0.2274], ["O", "4e", 0.1887, 0.6894, 0.0486], ["O", "4e", 0.3449, 0.0203, 0.8806], ["O", "4e", 0.3888, 0.5524, 0.829]], "relaxed_in": "r²SCAN", "starting_structure": "a guess, made by putting other elements into another crystal's structure, with its cell estimated from like compounds, by learned potentials and a fit to DFT's volumes"}, "values": {"sites": {"Ba": {"Vzz_1e21_V_per_m2": 11.4, "asymmetry": 0.36, "isotope": "137Ba", "quadrupole_coupling_size_MHz": 65.2, "highest_NQR_line_MHz": 33.3}, "In": {"Vzz_1e21_V_per_m2": -4.28, "asymmetry": 0.86, "Vzz_axis": "towards a neighbouring O", "isotope": "115In", "quadrupole_coupling_size_MHz": 79.8, "highest_NQR_line_MHz": 12.5}, "Am": {"Vzz_1e21_V_per_m2": null}, "O1": {"Vzz_1e21_V_per_m2": 7.47, "asymmetry": 0.06, "isotope": "17O", "quadrupole_coupling_size_MHz": 4.62, "highest_NQR_line_MHz": 1.39}, "O2": {"Vzz_1e21_V_per_m2": 6.02, "asymmetry": 0.32, "isotope": "17O", "quadrupole_coupling_size_MHz": 3.73, "highest_NQR_line_MHz": 1.1}, "O3": {"Vzz_1e21_V_per_m2": 1.9, "asymmetry": 0.68, "isotope": "17O", "quadrupole_coupling_size_MHz": 1.18, "highest_NQR_line_MHz": 0.328}, "O4": {"Vzz_1e21_V_per_m2": 2.12, "asymmetry": 0.65, "isotope": "17O", "quadrupole_coupling_size_MHz": 1.31, "highest_NQR_line_MHz": 0.369}}}, "ground_state": {"method": "r²SCAN", "program": "dft", "energy_above_hull_meV_per_atom": 13, "magnetic_order": "ferromagnetic", "kind_of_order_is_decided_in_this_method": false}, "notes_on_the_results": {"notes": ["In 10²¹ V/m², Vzz comes out as +24.8 (asymmetry 0.73) at Am. That isn't given as a value, since the f shell may be partly filled, and this calculation can't be relied on for which of its orbitals are filled.", "By Löwdin's projections, In's p orbital along the axis of Vzz holds 0.42 electrons, and the two across it 0.42 each on average. These counts move charge from anions to cations, so they compare only between sites with like neighbours, and to about 0.03 electron. In our tests an imbalance of under 0.2 electron followed the gradient poorly.", "Where the asymmetry is near 1, Vzz's sign and axis say little.", "The remaining notes are on the crystal's structure and ground state.", "The magnetic order is undecided, since the lowest states are too close to rank with confidence."]}, "run_times": {"this_property": ["r²SCAN single point with electric field gradients (28 atoms, 96 k-points, spin-polarised): 2.0 min on 16 vCPUs (Intel Xeon).", "r²SCAN single point (28 atoms, 96 k-points, spin-polarised): 1.9 min on 16 vCPUs (Intel Xeon).", "Together these used 62 vCPU-minutes."]}}